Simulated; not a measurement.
{"formula": "MgGa3Sn", "space_group": "Pmmn", "property": "plasma frequency and Fermi velocity", "method": {"name": "r²SCAN", "program": "The DFT code and BoltzTraP2 26.3.1", "known_error": "In our tests on 28 metals, its plasma frequencies missed the measured ones by 13% in the median and were mostly too high, most of all in the magnets Fe and FeSn, at 1.7 and 2.6 times the measured."}, "notes": ["BoltzTraP2 interpolated the bands from 2963 irreducible k-points. The sums over the Fermi surface are at 300 K, without spin–orbit coupling. The plasma frequency is Drude's, unscreened. All electrons are taken to have one mean free path λ, which isn't calculated. Correlations that make electrons heavier are left out.", "The remaining notes are on the crystal's structure and ground state.", "r²SCAN puts grey tin, the reference for Sn, about 0.1 eV per atom too far below white tin, the metal (against the real difference in Mehl et al., arXiv:2010.07168). So a metal's formation energy can be about 0.1 eV too high for each Sn atom, as our fit to measured intermetallics also finds, with a wide scatter. That changes its energy above the hull only where elemental Sn is a competing phase."], "caution": "The crystal's structure or ground state is in some doubt; see the notes after the results.", "structure": {"origin_choice": 2, "cell": {"a": 4.06, "b": 6.499, "c": 7.944}, "sites": [["Mg", "2a", 0.25, 0.25, 0.1623], ["Ga", "2b", 0.25, 0.75, 0.0909], ["Ga", "4e", 0.25, 0.0444, 0.7616], ["Sn", "2b", 0.25, 0.75, 0.4933]], "relaxed_in": "r²SCAN", "starting_structure": "a calculated one from the Alexandria database"}, "values": {"plasma_frequency_eV": 6.9, "rms_fermi_velocity_1e5_m_per_s": 10.2, "resistivity_times_mean_free_path_1e-16_ohm_m2": 11.2, "lowest_plasma_frequency_eV": 6.66, "highest_plasma_frequency_eV": 7.04, "resistivity_times_mean_free_path_along_best_axis_1e-16_ohm_m2": 10.5, "resistivity_times_mean_free_path_along_worst_axis_1e-16_ohm_m2": 11.9}, "ground_state": {"method": "r²SCAN", "program": "dft", "energy_above_hull_meV_per_atom": 183, "magnetic_order": "none"}, "notes_on_the_results": {"notes": ["The plasma frequency is 7.04 eV along a, 6.98 along c and 6.66 along b, with a root mean square of 6.90. On their own k-mesh, these sums have 0.36 states per eV and atom at the Fermi level.", "The resistivity times λ is 10.5 × 10⁻¹⁶ Ω m² along a, 11.1 along c and 11.9 along b, with a harmonic mean of 11.2.", "The remaining notes are on the crystal's structure and ground state.", "The crystal's relaxation moved far from the starting structure."]}, "run_times": {"this_property": ["r²SCAN single point with band energies, 10 runs (10 atoms, 224 k-points): from 7 s (bands at 69 k-points) to 25 s (bands at 1,482 k-points) on 16 vCPUs, summing to 2.4 min.", "BoltzTraP2, band interpolation and Boltzmann transport, 5 runs (10 atoms): from 16 s (8 bands, 69 irreducible k-points) to 67 s (9 bands, 2,963 irreducible k-points) on 4 vCPUs, summing to 2.4 min.", "Together these used 49 vCPU-minutes."]}}